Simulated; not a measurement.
{"formula": "Mg(NO3)2·2H2O", "space_group": "P2_1/c", "property": "band gap under pressure", "method": {"name": "r²SCAN+rVV10, from cells of slightly less and more volume with the shape and atoms relaxed, at 0 K", "program": "dft", "known_error": "In our tests of r²SCAN on nine mostly stiff crystals without moments, the gap's dE/d ln V was on average 1.0 eV from the measured one and its dE/dP 7 meV per GPa, though a soft crystal's error per GPa can be many times that."}, "notes": ["Its molecules, chains or layers are only weakly bound to one another, so the modulus, and any slope per GPa, is rough.", "The remaining notes are on the crystal's structure and ground state.", "The gap in r²SCAN+rVV10 is typically 20 to 30% too narrow, by our tests."], "caution": "Some of these results are doubtful; see the notes after them.", "structure": {"cell": {"a": 5.682, "b": 5.862, "c": 8.504, "beta": 91.21}, "sites": [["Mg", "2a", 0, 0, 0], ["N", "4e", 0.2508, 0.1543, 0.3025], ["H", "4e", 0.3261, 0.7003, 0.0971], ["H", "4e", 0.3963, 0.7009, 0.4384], ["O", "4e", 0.0605, 0.1144, 0.2311], ["O", "4e", 0.2592, 0.7409, 0.4988], ["O", "4e", 0.2481, 0.2314, 0.9275], ["O", "4e", 0.4413, 0.0825, 0.2537]], "relaxed_in": "r²SCAN+rVV10", "starting_structure": "a calculated one from the Materials Project"}, "values": {"gap_slope_with_pressure_meV_per_GPa": -0.3, "gap_slope_with_log_volume_eV": 0.01, "least_direct_gap_slope_with_log_volume_eV": 0.01, "hydrostatic_bulk_modulus_GPa": 26.7}, "ground_state": {"method": "r²SCAN+rVV10", "program": "dft", "energy_above_hull_meV_per_atom": 0, "band_gap_eV": 4.03, "magnetic_order": "none"}, "notes_on_the_results": {"notes": ["With 2% less and more volume (steps of 0.02 in ln V), and the shape and atoms relaxed, the pressure changes by +0.58 and −0.49 GPa, which is a bulk modulus of 26.7 GPa. Each 1% of volume changes a by 0.26%, b by 0.40% and c by 0.34%, and the angles too.", "The r²SCAN+rVV10 gap changes by 0 meV when squeezed and by 0 meV when stretched, so dE/d ln V is 0.01 eV and dE/dP is −0.3 meV per GPa.", "The gap stays direct, so the least direct gap has nearly the same slope.", "A slope of under 1 eV in the volume is within the method's error, so even its sign is unsure."]}, "run_times": {"this_property": ["r²SCAN+rVV10 relaxation in a fixed cell, 7 runs (30 atoms, 150 k-points): from 12 s (1 step) to 33 s (6 steps) on 16 vCPUs (AMD EPYC), summing to 2.9 min.", "r²SCAN+rVV10 single point with band energies, 3 runs (30 atoms, 36 k-points): from 8 s (bands at 55 k-points) to 13 s (bands at 80 k-points) on 16 vCPUs (AMD EPYC), summing to 32 s.", "Together these used 55 vCPU-minutes."]}}